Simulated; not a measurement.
{"formula": "In3GaAs4", "space_group": "P-43m", "property": "band gap under pressure", "method": {"name": "r²SCAN+rVV10, from cells of slightly less and more volume with the shape and atoms relaxed, at 0 K", "program": "dft", "known_error": "In our tests of r²SCAN on nine mostly stiff crystals without moments, the gap's dE/d ln V was on average 1.0 eV from the measured one and its dE/dP 7 meV per GPa, though a soft crystal's error per GPa can be many times that."}, "caution": "The crystal's structure or ground state is in some doubt; see the notes after the results.", "structure": {"cell": {"a": 5.973}, "sites": [["In", "3c", 0, 0.5, 0.5], ["Ga", "1a", 0, 0, 0], ["As", "4e", 0.2395, 0.2395, 0.2395]], "relaxed_in": "r²SCAN+rVV10", "starting_structure": "an ordered model of a disordered alloy, made by putting other elements into a structure from the Materials Project or the Crystallography Open Database and relaxing it with the learned potential PET-OMat"}, "values": {"gap_slope_with_pressure_meV_per_GPa": 94.2, "gap_slope_with_log_volume_eV": -5.95, "least_direct_gap_slope_with_log_volume_eV": -5.95, "hydrostatic_bulk_modulus_GPa": 63.1}, "ground_state": {"method": "r²SCAN+rVV10", "program": "dft", "energy_above_hull_meV_per_atom": 15, "band_gap_eV": 0.26, "magnetic_order": "none"}, "notes_on_the_results": {"notes": ["With 1% less and more volume (steps of 0.01 in ln V), and the shape and atoms relaxed, the pressure changes by +0.65 and −0.62 GPa, which is a bulk modulus of 63.1 GPa.", "The r²SCAN+rVV10 gap changes by +60 meV when squeezed and by −59 meV when stretched, so dE/d ln V is −5.95 eV and dE/dP is 94.2 meV per GPa.", "The gap stays direct, so the least direct gap has nearly the same slope.", "The remaining notes are on the crystal's structure and ground state.", "In r²SCAN+rVV10, a gap as narrow as this crystal's is often half the real one, or less."]}, "run_times": {"this_property": ["r²SCAN+rVV10 relaxation in a fixed cell, 3 runs (8 atoms, 256 k-points): from 5 s (1 step) to 8 s (2 steps) on 16 vCPUs (AMD EPYC), summing to 19 s.", "r²SCAN+rVV10 single point with band energies, 2 runs (8 atoms, 108 k-points, bands at 51 k-points): 10 to 13 s each on 4 vCPUs (AMD EPYC).", "Together these used 6.6 vCPU-minutes."]}}